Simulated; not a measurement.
{"formula": "Ni", "space_group": "Fm-3m", "property": "a first look at the mean thermal expansion and, from orthorhombic up, each axis's", "method": {"name": "quasi-harmonic phonons in a learned potential, starting from the crystal as relaxed in r²SCAN", "program": "the learned potential PET-OMat", "settings": {"potential": "PET-OMat"}, "run_in": "PET-OMat", "by_quantity": ["bulk modulus: PET-OMat, Reuss's bound at 300 K, on a structure that the potential relaxed and DFT didn't", "Grüneisen parameter, linear thermal expansion: PET-OMat, quasi-harmonic to first order, on a structure that the potential relaxed and DFT didn't, at 300 K", "heat capacity: PET-OMat, quasi-harmonic to first order, at constant pressure, on a structure that the potential relaxed and DFT didn't, at 300 K", "mean linear thermal expansion: PET-OMat, quasi-harmonic to first order, on a structure that the potential relaxed and DFT didn't"], "in_general": "The potential, not DFT, relaxes the crystal, whose phonons are calculated with it pulled and pushed. Grüneisen's relation gives the expansion, at the volume of 0 K. A potential's phonons can change erratically with strain. Which axis expands most is often wrong. The potential gives the forces and stresses. Our own scripts relax the crystal and take its compliance and force constants by finite differences, phonopy interpolates those, and the scripts sum over the modes.", "caveats": ["This first-order formula was chosen here over the full quasi-harmonic one because it matched measured expansions better, and this crystal may have been among those compared."]}, "notes": ["Thermal expansion, quasi-harmonic to first order, in the learned potential PET-OMat, which learned PBE. The potential itself relaxed the crystal, to 10.77 Å³ per atom, and every value here is for that structure, which DFT didn't relax. The phonons are on a dense mesh, with the crystal pulled and pushed a little. It leaves out electrons, spins, defects, melting and other changes of phase, and any anharmonicity beyond the modes' shift with strain. PET-OMat takes no spins as input, and learned mostly from parallel ones."], "structure": {"cell": {"a": 3.478}, "sites": [["Ni", "4a", 0, 0, 0]], "relaxed_in": "r²SCAN", "starting_structure": "a measured one from the Crystallography Open Database"}, "values": {"mean_linear_thermal_expansion_at_300_K_by_a_learned_potential_in_10⁻⁶/K": 11.0, "mean_linear_thermal_expansion_from_300_to_1000_K_by_a_learned_potential_in_10⁻⁶/K": 11.7, "mean_Grüneisen_parameter_at_300_K_by_a_learned_potential": 1.85, "thermal_pressure_coefficient_at_300_K_by_a_learned_potential_in_MPa/K": 6.52, "Reuss_bulk_modulus_at_300_K_by_a_learned_potential_in_GPa": "192.3 (and 202.8 at 0 K without vibrations)", "heat_capacity_at_constant_pressure_at_300_K_by_a_learned_potential_in_J/(K·mol_of_atoms)": 23.3, "thermal_expansion_along_a_at_300_K_by_a_learned_potential_in_10⁻⁶/K": 11.0, "thermal_expansion_along_b_at_300_K_by_a_learned_potential_in_10⁻⁶/K": 11.0, "thermal_expansion_along_c_at_300_K_by_a_learned_potential_in_10⁻⁶/K": 11.0}, "notes_on_the_results": {"notes": ["At 300 K the mean linear coefficient is 11.0 × 10⁻⁶/K. The mean coefficient is 5.9 at 100 K, 9.9 at 200 K, 11.4 at 400 K, 11.6 at 500 K, 11.8 at 700 K, 11.9 at 1000 K and 12.0 at 1300 K, and averages 11.7 from 300 to 1000 K. The modes and the stiffness are kept as at 0 K, so a real crystal's coefficient usually rises further when hot.", "At 300 K the coefficient is the mean Grüneisen parameter, 1.85, times the heat capacity, 3.52 J/(K cm³), over three times the bulk modulus, 197.9 GPa by Reuss's bound, all at the volume that zero-point motion gives at 0 K. The first two multiply to the thermal pressure coefficient, by which the pressure rises at fixed volume: 6.52 MPa/K.", "The lowest third of the modes, at 145 cm⁻¹ on average, have a Grüneisen parameter of 1.58, and add 3.3 × 10⁻⁶/K to the mean coefficient. For the middle third (204 cm⁻¹) those are 1.85 and 3.7, and for the highest (266 cm⁻¹) 2.16 and 4.1.", "Zero-point motion changes the static crystal's volume by +0.55%, and warming to 300 K by a further +0.63%. That takes the bulk modulus from the static crystal's 202.8 GPa to 192.3. The heat capacity at 300 K is 22.9 J/(K·mol of atoms) at constant volume, and 23.3 at constant pressure."]}, "run_times": {"this_calculation": ["The learned potential PET-OMat, relaxation (1 atom): 10 s on 4 vCPUs (Intel Xeon).", "The learned potential PET-OMat, relaxation, and quasi-harmonic phonons in supercells (1-atom unit cell): 19 s on 4 vCPUs (Intel Xeon).", "Together these used 1.9 vCPU-minutes."]}}